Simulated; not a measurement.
{"formula": "SrRuO3", "space_group": "Cmcm", "property": "effective masses", "method": {"name": "r²SCAN without spin–orbit coupling or phonons, as the bare bands' conductivity masses, averaged over each edge's carriers at 300 K", "program": "The DFT code and BoltzTraP2 26.3.1", "known_error": "We have no test on magnets, whose masses depend strongly on the functional."}, "notes": ["A carrier's mass is the harmonic mean over directions.", "The distance to the next band is the least at one k-point, among the states within 0.1 eV of the edge.", "The masses are averaged over magnetic domains.", "The moments are held in their order, which a real crystal may have lost at 300 K. Another order, even of nearly the same energy, can halve or double a heavy mass.", "Values are capped at 50 mₑ. A heavier mass is only rough, and the interpolation's noise can make it far too light.", "The remaining notes are on the crystal's structure and ground state.", "r²SCAN can choose the wrong magnetic order, or give one to a crystal that really has none."], "caution": "Some of these results are doubtful; see the notes after them.", "structure": {"cell": {"a": 3.203, "b": 10.173, "c": 7.458}, "sites": [["Sr", "4c", 0, 0.2497, 0.25], ["Ru", "4a", 0, 0, 0], ["O", "4c", 0, 0.9441, 0.25], ["O", "8f", 0, 0.3784, 0.5447]], "relaxed_in": "r²SCAN", "starting_structure": "a calculated one from the Materials Project"}, "values": {"electron_mass_mₑ": 1.3, "electron_masses_by_direction_mₑ": {"along c": 0.57, "along a": 2.0, "along b": 21}, "electron_density_of_states_mass_mₑ": 3.5, "effective_density_of_conduction_states_at_300_K_per_cm3": 1.7e+20, "distance_to_the_next_conduction_band_of_its_spin_eV": 0.0, "hole_mass_mₑ": 2.1, "hole_masses_by_direction_mₑ": {"along a": 0.74, "along c": 21, "along b": "over 50"}, "hole_density_of_states_mass_mₑ": 17, "effective_density_of_valence_states_at_300_K_per_cm3": 1.7e+21, "distance_to_the_next_valence_band_of_its_spin_eV": 0.0}, "ground_state": {"method": "r²SCAN", "program": "dft", "energy_above_hull_meV_per_atom": 33, "magnetic_order": "antiferromagnetic"}, "notes_on_the_results": {"notes": ["Holes: 0.74 mₑ along a, 21.2 along c and 150 along b, with a harmonic mean of 2.14. Their density-of-states mass, with all bands and valleys, is 16.7 mₑ. Two bands of one spin meet at the edge.", "The gap of these bands, 0.53 eV, is well under HSE06's, 1.93, but HSE06 can overstate the gaps of such compounds, so either may be the nearer.", "The real crystal may be a metal, without these band edges.", "The magnetic cell is twice as large as the crystal's primitive cell. That folds the bands, so the next band can be the same one, brought from another wavevector.", "The remaining notes are on the crystal's structure and ground state.", "The crystal lies 33 meV per atom above another structure of this formula, one from the Materials Project in space group Pnma.", "Without a U, the gap in r²SCAN of a compound with moments on an open d shell can be several times too narrow.", "The ground state leaves out spin–orbit coupling, which is strong on Ru, and can change or remove the moments, and with them the order and any gap."]}, "run_times": {"this_property": ["r²SCAN single point with band energies, 7 runs (20 atoms, 168 k-points, spin-polarised): from 19 s (bands at 49 k-points) to 50 s (bands at 320 k-points) on 16 vCPUs (AMD EPYC), summing to 3.7 min.", "BoltzTraP2, band interpolation and Boltzmann transport (20 atoms, 16 bands, 624 irreducible k-points): 37 s on 4 vCPUs (Intel Xeon).", "Together these used 62 vCPU-minutes."]}}